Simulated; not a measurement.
{"formula": "Nb2Co7", "space_group": "Fmmm", "property": "surface energy and work function", "of": {"face": "(0 0 1)", "termination": "2 Co, with Nb at 0.51 Å beneath it as cut"}, "method": {"name": "r²SCAN on a slab", "program": "dft", "known_error": "In our r²SCAN tests on four faces of Fe and Ni, work functions were 0.25 to 1.0 eV too low, and Fe's mean surface energy matched measurement; other magnets' are untested."}, "notes": ["The slab was started in the crystal's magnetic order, and no other was tried at the face.", "The surface stress is rough: in our test on one face of a metal, it went from 0.8 to 1.9 N/m with the mesh and the thickness.", "The moments are sizes, for each element's outermost atoms, however deep those lie. Each is within a sphere whose radius is about 0.4 of its atom's shortest bond, so a change in that bond at the face changes the value by that alone.", "The cut breaks 32.4 Co–Co (2.28 to 2.83 Å) and 21.6 Nb–Co (2.63 Å) bonds per nm², for the two new faces together.", "The slab is bare and stoichiometric. A learned potential (PET-OMat) chose its cut and starting positions, from which r²SCAN relaxed it. A reconstruction may have been missed, and no other thickness was tried.", "The remaining notes are on the crystal's structure and ground state.", "r²SCAN puts the magnetic metals Cr, Fe and Co too low in energy beside many of their compounds, so one that has been made can seem unstable, most of all where that element is among its competing phases.", "r²SCAN can give a metal moments that are too large, or that the real one lacks, and can choose the wrong order."], "structure": {"cell": {"a": 4.456, "b": 8.31, "c": 11.884}, "sites": [["Nb", "8i", 0, 0, 0.3665], ["Co", "4a", 0, 0, 0], ["Co", "8e", 0.25, 0.25, 0], ["Co", "16m", 0, 0.1625, 0.1763]], "relaxed_in": "r²SCAN", "starting_structure": "a calculated one from the Materials Cloud three-dimensional crystals database, as copied in the data set Massive Atomic Diversity", "slab": {"atoms": 18, "thickness_A": 11.9, "surface_cell": {"a": 4.46, "b": 4.71, "gamma": 61.8}}}, "values": {"surface_energy_J_per_m2": 2.58, "work_function_eV": 4.71, "tensile_surface_stress_averaged_over_directions_N_per_m": 1.1, "outer_atoms_move_out_from_slab_middle_A": {"Co": -0.06}, "moment_within_spheres_of_topmost_atoms_μB": {"Co": 1.81}, "their_moment_within_spheres_in_the_crystal_μB": {"Co": 1.57}}, "ground_state": {"method": "r²SCAN", "program": "dft", "energy_above_hull_meV_per_atom": 11, "magnetic_order": "ferromagnetic"}, "notes_on_the_results": {"notes": ["The remaining notes are on the crystal's structure and ground state.", "The crystal's relaxation began in space group C2/m with 9 atoms in the primitive cell, and ended within 0.03 Å of the higher symmetry of space group Fmmm."]}, "run_times": {"this_property": ["The learned potential PET-OMat, first guess at the structure, which DFT may not use (9 atoms): 9 s on 4 vCPUs (Intel Xeon).", "The learned potential PET-OMat, screening and relaxations of candidate slabs, 4 runs (at most 96 atoms): from 39 s (1 face) to 3.9 min (13 faces) on 16 vCPUs, summing to 6.8 min.", "r²SCAN relaxation in a fixed cell, 4 runs (spin-polarised, cell with vacuum): from 6.5 min (18 atoms, 81 k-points, 6 steps) to 61 min (54 atoms, 24 k-points, 7 steps) on 16 vCPUs, summing to 1.9 h.", "r²SCAN single point, 7 runs (spin-polarised): from 4.0 min (18 atoms, 169 k-points, cell with vacuum) to 70 min (18 atoms, 1,080 k-points) on 16 vCPUs, summing to 2.2 h.", "r²SCAN single point (54 atoms, 60 k-points, spin-polarised, cell with vacuum): 17 min on 32 vCPUs (AMD EPYC).", "Together these used 78 vCPU-hours.", "These runs were for 4 cuts of its faces together."]}}